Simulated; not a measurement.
{"formula": "Ag6OF4", "space_group": "Cc", "property": "relaxed structure and formation energy", "method": {"name": "r²SCAN", "program": "dft", "known_error": "On oxides and halides in our tests, it missed measured formation enthalpies by 0.07 eV per atom and volumes by 1% on average. Its competing phases and elements may have used any of our builds. Put on one zero, their energies agreed within 0.13 meV per atom in nine of ten, but about one magnetic run in fifty ended in another state."}, "notes": ["The hull is built from a list of measured and predicted phases of these elements, in the same method. Most of those were relaxed by a learned potential and then loosely by DFT, which in a few left the potential's cell as it was.", "In our tests the cohesive energies of 22 transition metals missed by 0.4 eV per atom on average, and a compound carries its elements' errors in proportion.", "A label such as Ag1 counts that element's sites, in the structure's order.", "The formation energy is relative to fcc Ag, O₂ molecules and F₂ molecules.", "Our list of phases has no other structure of this formula, so none was compared.", "r²SCAN puts Cu's and Ag's filled d levels too high, so such a compound's gap is typically 1 to 2 eV too narrow, and can close."], "caution": "Some of these results are doubtful; see the notes after them.", "structure": {"cell": {"a": 10.208, "b": 6.476, "c": 10.427, "beta": 102.3}, "sites": [["Ag", "4a", 0, 0.0211, 0], ["Ag", "4a", 0.0783, 0.224, 0.7923], ["Ag", "4a", 0.0914, 0.3984, 0.5422], ["Ag", "4a", 0.1995, 0.1839, 0.3449], ["Ag", "4a", 0.3338, 0.1628, 0.0937], ["Ag", "4a", 0.4165, 0.2813, 0.7813], ["O", "4a", 0.4251, 0.4419, 0.1815], ["F", "4a", 0.1135, 0.2826, 0.1319], ["F", "4a", 0.2232, 0.4244, 0.896], ["F", "4a", 0.2711, 0.1613, 0.5775], ["F", "4a", 0.4061, 0.0185, 0.3689]], "relaxed_in": "r²SCAN", "before_relaxation": {"source": "a calculated one from the Alexandria database", "space_group": "Cc", "cell": {"a": 10.746, "b": 6.533, "c": 10.595, "beta": 102.18}, "sites": [["Ag", "4a", 0, 0.0137, 0], ["Ag", "4a", 0.0556, 0.2227, 0.7828], ["Ag", "4a", 0.069, 0.413, 0.5345], ["Ag", "4a", 0.1753, 0.1797, 0.3491], ["Ag", "4a", 0.3218, 0.1615, 0.0894], ["Ag", "4a", 0.3977, 0.288, 0.778], ["O", "4a", 0.4114, 0.4445, 0.1706], ["F", "4a", 0.111, 0.2753, 0.134], ["F", "4a", 0.1972, 0.4155, 0.8872], ["F", "4a", 0.251, 0.1624, 0.5788], ["F", "4a", 0.3779, 0.0132, 0.3629]]}}, "values": {"formation_energy_eV_per_atom": -0.841, "energy_above_hull_meV_per_atom": 58, "cohesive_energy_eV_per_atom": 2.98, "band_gap_eV": 0.29, "gap_is_direct": false, "least_direct_gap_eV": 0.43, "density_g_per_cm3": 7.29, "volume_Å3_per_atom": 15.31, "magnetic_order": "none", "dimensions_of_bonding": 3, "is_polar": true, "nearest_neighbours_Å": {"Ag–O": 2.04, "Ag–F": 2.09}, "neighbours": {"Ag1": "1 O at 2.25 Å, 3 F (1 at 2.33, 1 at 2.87 and 1 at 2.96 Å) and 5 Ag at 2.74 to 3.15 Å [2 more F at 3.33 to 3.34 Å]", "Ag2": "1 O at 2.04 Å, 2 F at 2.09 and 2.67 Å and 4 Ag at 2.79 to 2.98 Å", "Ag3 and Ag4": "4 F at 2.26 to 2.59 Å and 5 Ag at 2.82 to 3.21 Å", "Ag5": "1 O at 2.15 Å, 5 F (1 at 2.19 and 4 at 2.49 to 2.96 Å) and 4 Ag at 2.82 to 3.21 Å", "Ag6": "1 O at 2.08 Å, 4 F (1 at 2.16 and 3 at 2.45 to 2.82 Å) and 3 Ag (1 at 2.74, 1 at 2.83 and 1 at 3.14 Å)", "O": "4 Ag at 2.04 to 2.25 Å", "F1": "5 Ag (4 at 2.26 to 2.49 and 1 at 2.82 Å)", "F2": "6 Ag (1 at 2.09 and 5 at 2.52 to 2.87 Å)", "F3": "4 Ag at 2.19 to 2.45 Å", "F4": "5 Ag at 2.16 to 2.85 Å"}, "lowest_mixture_of_other_formulas": [{"formula": "Ag5F4", "space_group": "C2/m", "share_of_atoms": 0.818, "formation_energy_eV_per_atom": -1.064, "structure_is_from": "our own calculations"}, {"formula": "AgO", "space_group": "P2_1/c", "share_of_atoms": 0.182, "formation_energy_eV_per_atom": -0.156, "structure_is_from": "the Materials Project"}], "energy_above_that_mixture_meV_per_atom": 58}, "notes_on_the_results": {"notes": ["DFT reaches this structure both by itself and after a learned potential has taken the relaxation's first steps. No distortion of lower symmetry was looked for, except any that an order of spins or orbitals brings, so the crystal may be unstable against one.", "With a gap as narrow as this crystal's, r²SCAN can put the wrong valley lowest, as it does in Ge.", "Through its 0 to 1 O and 2 to 5 F, each Ag shares edges with 2 to 8 Ag, and corners with 9 to 15 Ag (Ag–F/O–Ag 59 to 165°).", "No lower state came from starting with parallel or opposed spins.", "The band gap is indirect, from the zone-boundary point k = (1, 0, 0) to Γ. The least direct gap lies at Γ. Here k is in the reciprocal axes of the conventional cell."]}, "run_times": {"relaxation_and_ground_state": ["The learned potential PET-MAD, first guess at the structure, which DFT may not use (22 atoms): 19 s on 4 vCPUs (AMD EPYC).", "r²SCAN single point, 4 runs (22 atoms): from 20 s (32 k-points, light settings) to 40 s (30 k-points, spin-polarised) on 4 vCPUs (AMD EPYC), summing to 2.1 min.", "r²SCAN single point, 5 runs (22 atoms): from 17 s (108 k-points) to 22 s (128 k-points) on 16 vCPUs (AMD EPYC), summing to 94 s.", "r²SCAN relaxation, 2 runs (22 atoms): 19 s (30 k-points, 7 steps) and 41 s (64 k-points, 8 steps) on 16 vCPUs (AMD EPYC).", "r²SCAN single point with band energies, 2 runs (22 atoms, 64 k-points): 15 s (bands at 19 k-points) and 40 s (bands at 149 k-points) on 16 vCPUs (AMD EPYC).", "Together these used 65 vCPU-minutes."]}}